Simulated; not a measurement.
{"formula": "Ni9Ga2As", "space_group": "P4/mmm", "property": "altermagnetism and spin splitting", "method": {"name": "r²SCAN", "program": "dft", "known_error": "Its classing of a given order agreed with a second analysis for all 137 antiferromagnets in our tests, so it is as sure as the calculated order and structure."}, "caution": "The crystal's structure or ground state is in some doubt; see the notes after the results.", "structure": {"cell": {"a": 3.535, "c": 10.65}, "sites": [["Ni", "1a", 0, 0, 0], ["Ni", "2e", 0, 0.5, 0.5], ["Ni", "2g", 0, 0, 0.3326], ["Ni", "4i", 0, 0.5, 0.1665], ["Ga", "2h", 0.5, 0.5, 0.3354], ["As", "1c", 0.5, 0.5, 0]], "relaxed_in": "r²SCAN", "starting_structure": "a calculated one from the Alexandria database"}, "values": {"is_altermagnet": false, "largest_spin_moment_within_a_sphere_μB": 0.37}, "ground_state": {"method": "r²SCAN", "program": "dft", "energy_above_hull_meV_per_atom": 14, "magnetic_order": "antiferromagnetic", "kind_of_order_is_decided_in_this_method": false}, "notes_on_the_results": {"notes": ["In the calculated order, spins are parallel out to 2.51 Å, and opposed in 1/5 of the Ni4–Ni4 pairs at 3.54 Å and in none of the Ni2–Ni4 pairs at 3.55 Å. An element's sites are numbered as they come in the structure. The real crystal's pattern can be another.", "It isn't an altermagnet, since a translation takes one spin's atoms to the other's, which makes the two spins' bands the same at every k-point. None of the orders that were searched is one.", "The remaining notes are on the crystal's structure and ground state.", "The magnetic order is undecided, since the lowest states are too close to rank with confidence. DFT often gives a metal weak moments that the real one lacks, so this one's may not be real."]}}